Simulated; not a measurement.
{"formula": "Sr2YMoO6", "space_group": "C2/m", "property": "infrared spectrum", "method": {"name": "r²SCAN+U (U = 2.7 eV on Mo), from the harmonic vibrations at Γ and the Born charges, with those charges from Berry phases, and with the electronic permittivity in HSE06", "program": "dft", "known_error": "In our tests of r²SCAN on 200 measured infrared and Raman lines of 41 crystals, half of the frequencies were within 1.6% and nine in ten within 7%, soft ones worst, but no intensity was compared with a measurement; none of those tests was on a magnet."}, "notes": ["In our tests HSE06's electronic permittivity was 5% below the measured one in MnO, and 7 to 25% below PBEsol+U's in four oxides.", "By symmetry, the optical modes are 7Ag + 5Bg, seen in Raman spectra alone; and 6Au + 9Bu, seen in infrared spectra alone.", "Only a few kinds of bond are examined in naming a mode's motion, so it may also stretch others.", "The magnetic order has less symmetry than the atoms, and the modes are averaged over its domains, so any splitting that it causes is left out.", "The lines are at their harmonic, transverse frequencies. Stability away from Γ wasn't calculated. Intensities are areas, averaged over directions and for a mole of the formula as it's written. A relative one has the largest as 100, and is null where symmetry forbids the line. Brackets give the direction of the field that is absorbed. Only the main shares of the kinetic energy are given.", "The remaining notes are on the crystal's structure and ground state.", "The gap in r²SCAN+U may be too narrow, but a U on Mo or W can also open a gap in a crystal that is really a metal.", "r²SCAN+U can choose the wrong magnetic order, or give one to a crystal that really has none.", "A U can give moments to a compound with one d electron that really has none, as it does the metal SrVO₃, and VO₂, whose ions really pair."], "caution": "Some of these results are doubtful; see the notes after them.", "values": {"infrared_active_lines": 15, "strongest_line_cm-1": 535, "its_intensity_km_per_mol": 2042, "total_intensity_km_per_mol": 12410, "highest_polar_longitudinal_frequency_cm-1": 759, "lines": [{"frequency_cm-1": 84, "symmetry": "Bg", "relative_intensity": null, "raman_active": true, "kinetic_energy": "O 54%, Sr 46%"}, {"frequency_cm-1": 86, "symmetry": "Au (∥ b)", "relative_intensity": 37, "raman_active": false, "kinetic_energy": "O 58%, Sr 38%"}, {"frequency_cm-1": 119, "symmetry": "Bg", "relative_intensity": null, "raman_active": true, "kinetic_energy": "O 97%", "motion": "turns MoO₆ groups"}, {"frequency_cm-1": 132, "symmetry": "Ag", "relative_intensity": null, "raman_active": true, "kinetic_energy": "Sr 100%"}, {"frequency_cm-1": 136, "symmetry": "Bu (⊥ b)", "relative_intensity": 18, "raman_active": false, "kinetic_energy": "Sr 61%, O 19%"}, {"frequency_cm-1": 148, "symmetry": "Bg", "relative_intensity": null, "raman_active": true, "kinetic_energy": "Sr 51%, O 49%"}, {"frequency_cm-1": 149, "symmetry": "Ag", "relative_intensity": null, "raman_active": true, "kinetic_energy": "Sr 98%"}, {"frequency_cm-1": 171, "symmetry": "Bu (⊥ b)", "relative_intensity": 6, "raman_active": false, "kinetic_energy": "Sr 61%, Mo 16%"}, {"frequency_cm-1": 182, "symmetry": "Au (∥ b)", "relative_intensity": 9, "raman_active": false, "kinetic_energy": "O 44%, Y 26%, Sr 22%"}, {"frequency_cm-1": 192, "symmetry": "Bu (⊥ b)", "relative_intensity": 71, "raman_active": false, "kinetic_energy": "Y 52%, O 40%"}, {"frequency_cm-1": 232, "symmetry": "Au (∥ b)", "relative_intensity": 0, "raman_active": false, "kinetic_energy": "O 88%", "motion": "bends MoO₆ groups"}, {"frequency_cm-1": 238, "symmetry": "Bu (⊥ b)", "relative_intensity": 56, "raman_active": false, "kinetic_energy": "Y 47%, O 38%"}, {"frequency_cm-1": 257, "symmetry": "Ag", "relative_intensity": null, "raman_active": true, "kinetic_energy": "O 98%", "motion": "turns MoO₆ groups"}, {"frequency_cm-1": 260, "symmetry": "Au (∥ b)", "relative_intensity": 19, "raman_active": false, "kinetic_energy": "O 49%, Y 45%"}, {"frequency_cm-1": 301, "symmetry": "Bu (⊥ b)", "relative_intensity": 22, "raman_active": false, "kinetic_energy": "O 66%, Mo 18%, Y 15%", "motion": "bends MoO₆ groups"}, {"frequency_cm-1": 331, "symmetry": "Au (∥ b)", "relative_intensity": 33, "raman_active": false, "kinetic_energy": "Mo 51%, O 44%", "motion": "bends MoO₆ groups"}, {"frequency_cm-1": 336, "symmetry": "Bu (⊥ b)", "relative_intensity": 27, "raman_active": false, "kinetic_energy": "O 44%, Mo 38%, Y 18%", "motion": "bends MoO₆ groups"}, {"frequency_cm-1": 348, "symmetry": "Bu (⊥ b)", "relative_intensity": 51, "raman_active": false, "kinetic_energy": "O 51%, Mo 43%", "motion": "bends MoO₆ groups"}, {"frequency_cm-1": 359, "symmetry": "Bg", "relative_intensity": null, "raman_active": true, "kinetic_energy": "O 99%", "motion": "bends MoO₆ groups"}, {"frequency_cm-1": 363, "symmetry": "Ag", "relative_intensity": null, "raman_active": true, "kinetic_energy": "O 100%", "motion": "bends MoO₆ groups"}, {"frequency_cm-1": 404, "symmetry": "Ag", "relative_intensity": null, "raman_active": true, "kinetic_energy": "O 100%", "motion": "bends MoO₆ groups"}, {"frequency_cm-1": 502, "symmetry": "Au (∥ b)", "relative_intensity": 91, "raman_active": false, "kinetic_energy": "O 96%", "motion": "stretches Mo–O antisymmetrically"}, {"frequency_cm-1": 523, "symmetry": "Bu (⊥ b)", "relative_intensity": 67, "raman_active": false, "kinetic_energy": "O 97%", "motion": "stretches Mo–O antisymmetrically"}, {"frequency_cm-1": 535, "symmetry": "Bu (⊥ b)", "relative_intensity": 100, "raman_active": false, "kinetic_energy": "O 94%", "motion": "stretches Mo–O antisymmetrically"}, {"frequency_cm-1": 556, "symmetry": "Ag", "relative_intensity": null, "raman_active": true, "kinetic_energy": "O 100%", "motion": "stretches Mo–O antisymmetrically"}, {"frequency_cm-1": 573, "symmetry": "Bg", "relative_intensity": null, "raman_active": true, "kinetic_energy": "O 100%", "motion": "stretches Mo–O antisymmetrically"}, {"frequency_cm-1": 789, "symmetry": "Ag", "relative_intensity": null, "raman_active": true, "kinetic_energy": "O 100%", "motion": "stretches Mo–O symmetrically"}]}, "structure": {"cell": {"a": 9.956, "b": 5.865, "c": 5.883, "beta": 125.62}, "sites": [["Sr", "4i", 0.2477, 0, 0.7316], ["Y", "2a", 0, 0, 0], ["Mo", "2d", 0, 0.5, 0.5], ["O", "4i", 0.2726, 0, 0.1864], ["O", "8j", 0.049, 0.2604, 0.3128]], "relaxed_in": "r²SCAN+U (U = 2.7 eV on Mo)", "starting_structure": "a calculated one, made by putting other elements into a structure from the Materials Project or the Crystallography Open Database and relaxing it with the learned potential PET-OMat"}, "ground_state": {"method": "r²SCAN+U", "program": "dft", "energy_above_hull_meV_per_atom": 0, "magnetic_order": "antiferromagnetic"}, "notes_on_the_results": {"notes": ["The second strongest line, at 502 cm⁻¹, is 91% as strong as the strongest, so a small error could make them change places.", "The Born charges, as means over directions and each element's atoms, are 2.49 for Sr, 4.72 for Y, 6.51 for Mo and −2.70 for O. A line's dipole needn't follow from the mean Born charges, since their principal values run from −4.82 to −1.64 for O."]}, "run_times": {"this_property": ["r²SCAN+U finite-difference Γ-point phonons with their ground state (20 atoms, 90 k-points, spin-polarised): 39 min on 16 vCPUs (Intel Xeon).", "r²SCAN+U single point with Berry-phase polarisation, 31 runs (20 atoms, 245 k-points, spin-polarised): 45 s to 4.6 min each on 16 vCPUs, summing to 51 min.", "HSE06 single point (20 atoms, 36 k-points, spin-polarised): 8.6 min on 16 vCPUs (Intel Xeon).", "HSE06 DFPT permittivity and Born charges with their ground state (20 atoms, 36 k-points, further k-points of its own for the field's response, spin-polarised): 8.3 min on 32 vCPUs (AMD EPYC).", "Together these used 31 vCPU-hours."]}}